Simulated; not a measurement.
{"formula": "CaBeZr2N4", "space_group": "Cmcm", "property": "band gap", "method": {"name": "HSE06, without phonons or spin–orbit coupling, but for the values that name the coupling", "program": "dft", "known_error": "In our tests on 150 semiconductors to which it gave 1 to 4 eV, HSE06 missed the measured gap by 0.3 eV on average, and was up to about 1 eV too narrow in ionic ones."}, "notes": ["HSE06's band edges were sought on its k-mesh, at points where the ground state's bands lie at or near their edges, and where its own levels pointed to a narrower gap. So a place that symmetry doesn't fix is usually taken from those bands, and is only rough.", "Coordinates of k are in the reciprocal axes of the conventional cell."], "values": {"band_gap_eV": 1.42, "gap_type": "indirect", "valence_top_at": "Γ", "conduction_bottom_at": "zone-boundary point k = (0, 1, 0)", "least_direct_gap_eV": 1.67, "least_direct_gap_at": "near k = (0, 1, 0.17)", "band_gap_with_spin_orbit_eV": 1.4}, "structure": {"cell": {"a": 3.232, "b": 10.816, "c": 10.8}, "sites": [["Ca", "4c", 0, 0.099, 0.25], ["Be", "4c", 0, 0.826, 0.25], ["Zr", "8f", 0, 0.366, 0.0554], ["N", "4a", 0, 0, 0], ["N", "4c", 0, 0.4184, 0.25], ["N", "8f", 0, 0.2589, 0.6173]], "relaxed_in": "r²SCAN", "starting_structure": "a calculated one from the Alexandria database"}, "ground_state": {"method": "r²SCAN", "program": "dft", "energy_above_hull_meV_per_atom": 0, "band_gap_eV": 0.87, "magnetic_order": "none"}, "notes_on_the_results": {"notes": ["The gap with spin–orbit coupling is HSE06's, less the 0.02 eV that the coupling takes from the gap in r²SCAN on this structure."]}, "run_times": {"this_property": ["HSE06 single point with band energies (16 atoms, 96 k-points, bands at 3 k-points): 43 s on 16 vCPUs (Intel Xeon).", "r²SCAN+SOC single point with band energies (16 atoms, 80 k-points, with a search for the band edges over many further k-points): 20 s on 16 vCPUs (Intel Xeon).", "Together these used 17 vCPU-minutes.", "Of these, the runs added for a study of the band edges with spin–orbit coupling (methods run: r²SCAN+SOC) used 5.3 vCPU-minutes.", "A calculation may also rest on runs that weren't added for it."]}}